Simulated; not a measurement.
{"formula": "Ba2Ta2O7", "space_group": "C2/m", "property": "elastic stiffness", "method": {"name": "r²SCAN, from the stresses under strains of about 1% with the atoms relaxed, at 0 K", "program": "dft", "known_error": "In our tests of r²SCAN on semiconductors and insulators without moments, the bulk modulus was typically 6% from the measured one (167 crystals), and the shear modulus 4%, mostly too high (57)."}, "notes": ["The constants are the independent ones, in Voigt's notation, with x along a and y in the plane of a and b.", "The first three moduli are a polycrystal's, as Hill's means of Reuss's and Voigt's bounds, and they give the sound speeds and the Debye temperature. The hydrostatic bulk modulus is a single crystal's, in the limit of zero pressure. The minimum conductivity is Cahill's estimate of what vibrations alone would carry in the same solid fully disordered, at high temperature, and isn't the crystal's.", "An elastically stable crystal can still have unstable vibrations.", "The values leave out spin–orbit coupling.", "The remaining notes are on the crystal's structure and ground state.", "In a wide-gap oxide of Ti, V, Nb, Ta, Mo or W, the gap in r²SCAN is typically 0 to 15% below the measured edge of absorption, by our tests."], "caution": "Some of these results are doubtful; see the notes after them.", "structure": {"cell": {"a": 7.961, "b": 10.555, "c": 5.474, "beta": 101.68}, "sites": [["Ba", "4g", 0, 0.304, 0], ["Ta", "4i", 0.2229, 0, 0.4143], ["O", "2c", 0, 0, 0.5], ["O", "4i", 0.3858, 0, 0.7038], ["O", "8j", 0.2396, 0.1428, 0.2298]], "relaxed_in": "r²SCAN", "starting_structure": "a calculated one from the Alexandria database"}, "values": {"bulk_modulus_GPa": 54.0, "shear_modulus_GPa": 15.7, "young_modulus_GPa": 43.0, "poisson_ratio": 0.37, "elastically_stable": true, "elastic_constants_GPa": {"C11": 85.1, "C12": 40.5, "C13": 49.4, "C22": 67.1, "C23": 49.8, "C33": 67.8, "C44": 26.3, "C55": 30.1, "C66": 19.0, "C15": -11.4, "C25": 18.4, "C35": 4.6, "C46": 15.1}, "density_g_per_cm3": 5.52, "hydrostatic_bulk_modulus_GPa": 52.6, "bulk_modulus_bounds_GPa": [52.6, 55.5], "shear_modulus_bounds_GPa": [11.0, 20.4], "universal_anisotropy_index": 4.3, "bulk_over_shear_modulus": 3.43, "young_moduli_along_x_y_z_GPa": [35.9, 19.7, 24.5], "linear_compressibilities_along_x_y_z_per_TPa": [2.38, 11.8, 4.79], "longitudinal_sound_speed_km_per_s": 3.69, "transverse_sound_speed_km_per_s": 1.69, "mean_sound_speed_km_per_s": 1.9, "debye_temperature_K": 207, "minimum_lattice_thermal_conductivity_W_per_m_K": 0.53}, "ground_state": {"method": "r²SCAN", "program": "dft", "energy_above_hull_meV_per_atom": 145, "magnetic_order": "none"}, "notes_on_the_results": {"notes": ["The crystal is so anisotropic that its polycrystal's shear modulus, and what follows from that, is only a rough guide.", "The remaining notes are on the crystal's structure and ground state.", "Another structure of this formula, one from the Materials Project in space group Cmcm, lies 132 meV per atom below the crystal."]}, "run_times": {"this_property": ["r²SCAN relaxation in a fixed cell for the elastic constants, 9 runs (11 atoms, 96 k-points): from 8 s (3 steps) to 15 s (5 steps) on 16 vCPUs (AMD EPYC), summing to 99 s."]}}